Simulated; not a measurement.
{"formula": "Ag2BiAlS4", "space_group": "Pmn2_1", "property": "lattice thermal conductivity", "of": {"temperature_K": 600}, "method": {"name": "the phonons' Boltzmann equation with three-phonon, four-phonon and isotope scattering, and wave-like tunnelling between branches, on forces from r²SCAN", "program": "The DFT code, phono3py 4.13 and FourPhonon 1.3, with our own scripts for the force constants", "known_error": "In our tests near 300 K, some in PBEsol, crystals that were too anharmonic for this method or had imaginary modes came out at 0.3 to 4 times the measured value."}, "notes": ["The crystal is taken as perfectly ordered, and any mixing of its elements on one kind of site, as in a solid solution, would usually lower the conductivity, and greatly if their masses differ widely.", "Wavevectors q are in the reciprocal axes of the conventional cell.", "The vibrations are calculated without spin–orbit coupling, which can shift them with such heavy atoms.", "The remaining notes are on the crystal's structure and ground state.", "r²SCAN puts Cu's and Ag's filled d levels too high, so such a compound's gap is typically 0.6 to 1.1 eV too narrow, and can close.", "With spin–orbit coupling a gap in r²SCAN is usually too narrow, so it needn't be nearer the real one than the gap without."], "caution": "Some of these results are doubtful; see the notes after them.", "values": {"conductivity_W_per_m_K": null}, "structure": {"cell": {"a": 8.925, "b": 6.715, "c": 6.375}, "sites": [["Ag", "4b", 0.2522, 0.1902, 0], ["Bi", "2a", 0, 0.2893, 0.4774], ["Al", "2a", 0, 0.6643, 0.9981], ["S", "2a", 0, 0.3439, 0.8862], ["S", "2a", 0, 0.6601, 0.3584], ["S", "4b", 0.2065, 0.8218, 0.8936]], "relaxed_in": "r²SCAN", "starting_structure": "a calculated one from the Alexandria database"}, "ground_state": {"method": "r²SCAN", "program": "dft", "energy_above_hull_meV_per_atom": 56, "magnetic_order": "none"}, "notes_on_the_results": {"notes": ["The conductivity isn't settled, since in displacements as large as thermal motion's at 600 K the cubic forces are 32.8% of the harmonic ones, and we trust force constants of the lattice at rest only up to 30%. The fitted force constants give no imaginary phonon.", "Its phonons' widths are on average 13.8% of their frequencies, where we trust this perturbation theory only up to 8%. Without four-phonon scattering, whose calculated rates are unsure once they are so high, the mean width would be 8.6%. The solution itself came to 0.44 W/(m K), as a mean over directions. That and the figures below may be far off, and count as no values. In our tests, crystals that were too anharmonic mostly came out at 0.4 to 0.9 times their measured conductivities, but CuI at 4 times. The force constants were fitted to the forces in 86 randomly displaced supercells, with Born charges found by perturbation theory with r²SCAN.", "By direction, the solution came to 0.59 W/(m K) along a, 0.32 along b and 0.40 along c.", "The heat capacity is 1.69 MJ/(m³ K). In displacements as large as classical thermal motion's, the cubic forces are 33% of the harmonic ones. The strongest bonds set that figure, which says little of a loosely held atom. Over all the modes, most of which carry little heat, the phonons' widths are on average 13.8% of their frequencies, and would be 8.6% without four-phonon scattering. Four-phonon collisions make 40% of the scattering of those that carry the heat.", "Half of the heat is carried by phonons below 23 cm⁻¹, and nine tenths below 181, in a spectrum that reaches 482 and whose widest gap runs from 286 to 346. Half is carried by free paths of over 4.9 nm, in modes that hold 0.61% of the heat capacity. Half is carried by phonons that are faster than 1.4 km/s, and half by those that live longer than 3.5 ps. These medians follow whichever modes still carry the heat, so more scattering can raise them.", "By frequency, in steps of 50 cm⁻¹ from zero, the shares of the heat are 71, 10, 3, 9, 2 and 1%, with 4% above 300. By branch, counted from the lowest at each wavevector, the first 6 carry 23, 27, 13, 1, 1 and 1%, and the other 42 together 33%.", "These are the 8 modes with the largest shares of the heat on this mesh of 567 wavevectors, each with its number of equivalent wavevectors, its frequency, speed and lifetime, and their joint share: branch 3 at q = (0, 0, 1/9), ×2, 22 cm⁻¹, 3.5 km/s, 9.1 ps, 4.2%; branch 2 at q = (0, 0, 1/9), ×2, 9 cm⁻¹, 1.5 km/s, 37 ps, 3.4%; branch 2 at q = (0, 1/9, 1/9), ×4, 14 cm⁻¹, 1.8 km/s, 15 ps, 3.0%; branch 1 at q = (1/7, 0, 0), ×2, 9 cm⁻¹, 1.7 km/s, 27 ps, 2.8%; branch 2 at q = (1/7, 0, 0), ×2, 10 cm⁻¹, 1.9 km/s, 19 ps, 2.4%; branch 2 at q = (0, 1/9, 0), ×2, 9 cm⁻¹, 1.5 km/s, 29 ps, 2.4%; branch 2 at q = (1/7, 1/9, 1/9), ×8, 15 cm⁻¹, 1.5 km/s, 8.9 ps, 2.2%; branch 2 at q = (1/7, 0, 1/9), ×4, 12 cm⁻¹, 1.7 km/s, 11 ps, 1.9%. The modes nearest Γ also stand for the longer waves that the mesh misses, so their shares, and those of the lowest frequencies, depend on the mesh. The four-phonon rates are sampled at random, so the lifetime and share of a mode that is scattered mostly that way can be far off.", "It would be 36% higher without four-phonon scattering, the same with one isotope of each element, and the same by relaxation times, which treat every collision as resisting the flow. Tunnelling between modes gives 55% of it, or 0.24 W/(m K), which is left out of the shares of the heat above. Our own correction for the longest sound waves, which phono3py's mesh samples poorly, gives 7% of the conductivity. In grains of 100 nm, whose walls scatter every phonon, it is 0.41 W/(m K), or 93% as much. That includes 0.24 W/(m K) of tunnelling, which was calculated again with the walls' scattering added to the modes' widths. Of the heat in those grains, tunnelling aside, half is carried below 25 cm⁻¹ and nine tenths below 187, and the lowest three branches carry 59%. With tunnelling, the conductivity within such a grain is 0.57 W/(m K) along a, 0.30 along b and 0.37 along c. Tunnelling isn't calculated again for the mean values without four-phonon scattering and with one isotope of each element, but is held at 0.24 W/(m K).", "By the fitted force constants, the lowest optical mode at Γ is 33 cm⁻¹, moving the atoms mostly along a, with 84% of its kinetic energy on Ag and 14% on S; and the lowest mode of the waves that double the cell, at q = (0, 0, 1/2), is 20 cm⁻¹, with 62% of its kinetic energy on Bi, 19% on Ag and 16% on S. Under 40 cm⁻¹ the fit can be off by tens of cm⁻¹, and can hide a weak instability. A mode can be low because its atoms are heavy, so these shares needn't show which atom is held most loosely.", "At 600 K its phonons are strongly damped. Heat then also shifts their frequencies, which is left out, and can change the value by a third or more.", "A separate calculation of its harmonic spectrum, by frozen waves, found no imaginary mode at its own wavevectors."]}, "run_times": {"this_property": ["Drawing of randomly displaced supercells: 1 s on 4 vCPUs (Intel Xeon).", "r²SCAN single point, 90 runs: from 8 s (64 atoms, 4 k-points) to 33 s (80 atoms, 12 k-points) on 16 vCPUs (AMD EPYC), summing to 24 min.", "r²SCAN DFPT permittivity and Born charges with their ground state (16 atoms, 36 k-points, 245-point k-mesh for the density and further k-points of its own for the field's response): 2.3 min on 16 vCPUs (AMD EPYC).", "phono3py and FourPhonon, phonon Boltzmann transport with three-phonon scattering and randomly sampled four-phonon processes, after a fit of force constants to given forces (16 atoms, 567 three-phonon q-points): 4.4 min on 16 vCPUs (AMD EPYC).", "Together these used 8.2 vCPU-hours."]}}